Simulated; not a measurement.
{"formula": "LuCoC2", "space_group": "Amm2", "property": "relaxed structure and ground state", "method": {"name": "optB88-vdW", "program": "VASP 6.6.1", "in_general": "The crystal is relaxed with density functional theory in VASP, a plane-wave PAW code, using optB88-vdW, a nonlocal van der Waals functional, with spin. DFT starts from a learned potential's guess (PET-MAD or PET-OMat) where that lies near the starting structure, and from the starting structure too where the guess goes far. A few collinear magnetic orders are tried wherever a moment survives, and the relaxation keeps the starting symmetry unless such an order lowers it. All this is at 0 K, for perfectly ordered crystals, without zero-point energy, spin–orbit coupling or a Hubbard U. VASP gives the energies, forces and stresses, and our own optimiser moves the atoms and the cell, with the stress corrected for the finite cutoff."}, "values": {"volume_Å3_per_atom": 11.43, "density_g_per_cm3": 9.36, "formation_energy_eV_per_atom": -0.405, "band_gap_eV": 0.0, "magnetic_order": "none"}, "structure": {"cell": {"a": 3.435, "b": 4.47, "c": 5.958}, "sites": [["Lu", "2a", 0, 0, 0], ["Co", "2b", 0.5, 0, 0.3814], ["C", "4e", 0.5, 0.1539, 0.6923]], "relaxed_in": "optB88-vdW", "starting_structure": "a calculated one from the Materials Project", "before_relaxation": {"space_group": "Amm2", "cell": {"a": 3.413, "b": 4.445, "c": 5.909}, "sites": [["Lu", "2a", 0, 0, 0], ["Co", "2b", 0.5, 0, 0.3832], ["C", "4e", 0.5, 0.1548, 0.6931]]}}, "notes_on_the_results": {"notes": ["Relaxed LuCoC₂: space group Amm2, 4 atoms in the primitive cell, 11.43 Å³ per atom, 9.36 g/cm³", "Neighbours: Lu has 8 C (4 at 2.58 and 4 at 2.60 Å) and 6 Co (2 at 2.85 and 4 at 2.91 Å). Co has 4 C (2 at 1.91 and 2 at 1.98 Å) and 6 Lu (2 at 2.85 and 4 at 2.91 Å). C has 1 C at 1.38 Å, 2 Co at 1.91 and 1.98 Å and 4 Lu (2 at 2.58 and 2 at 2.60 Å). The shortest Lu–Lu distance is 3.43 Å and Co–Co 3.43 Å.", "Formation energy: −0.405 eV per atom, from hcp Lu (space group P6_3/mmc), ferromagnetic hcp Co (space group P6_3/mmc) and graphite (space group P6_3/mmc).", "Magnetism: no moments. No lower state came from starting with parallel or opposed spins.", "Band gap (optB88-vdW): none, so it is a metal. The density of states at the Fermi level, averaged over about 0.1 eV, is 0.40 per eV per atom."]}, "run_times": {"this_calculation": ["VASP, optB88-vdW single point, 11 runs (light settings): from 24 s (4 atoms, 90 k-points, spin-polarised) to 2.3 min (8 atoms, 288 k-points, spin-polarised) on 16 vCPUs, summing to 11 min.", "The learned potential PET-OMat, finite-difference Hessian to precondition DFT's relaxation, 2 runs (4 atoms): 8 to 9 s each on 4 vCPUs (Intel Xeon).", "VASP, optB88-vdW relaxation, 2 runs (4 atoms): 2.1 min (448 k-points, 4 steps) and 5.1 min (2,304 k-points, 3 steps) on 16 vCPUs.", "VASP, optB88-vdW single point with band energies (4 atoms, 972 k-points, bands at 386 k-points): 61 s on 16 vCPUs (Intel Xeon).", "Together these used 5.1 vCPU-hours."]}}